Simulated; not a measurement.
{"formula": "W2NiIr", "space_group": "Pmmm", "property": "relaxed structure and formation energy", "method": {"name": "r²SCAN", "program": "dft", "known_error": "On alloys and other crystals with few anions or none in our tests, it missed measured formation enthalpies by 0.05 eV per atom and volumes by 1.5% on average. Its competing phases and elements may have used any of our builds. Put on one zero, their energies agreed within 0.13 meV per atom in nine of ten, but about one magnetic run in fifty ended in another state."}, "notes": ["A learned potential took the relaxation's first steps, and DFT finished it. No distortion of lower symmetry was looked for, except any that an order of spins or orbitals brings, so the crystal may be unstable against one.", "The values with spin–orbit coupling rest on a further run, with no atom moved. All the others leave it out.", "The hull is built from a list of measured and predicted phases of these elements, in the same method. Most of those were relaxed by a learned potential and then loosely by DFT, which in a few left the potential's cell as it was.", "In our tests the cohesive energies of 22 transition metals missed by 0.4 eV per atom on average, and a compound carries its elements' errors in proportion.", "The states at the Fermi level are averaged over about 0.1 eV.", "The formation energy is relative to bcc W, ferromagnetic fcc Ni and fcc Ir.", "Our list of phases has no other structure of this formula, so none was compared."], "structure": {"cell": {"a": 2.72, "b": 3.876, "c": 5.339}, "sites": [["W", "2q", 0, 0, 0.2448], ["Ni", "1f", 0.5, 0.5, 0], ["Ir", "1h", 0.5, 0.5, 0.5]], "relaxed_in": "r²SCAN", "before_relaxation": {"source": "a calculated one from the Alexandria database", "space_group": "Pmmm", "cell": {"a": 2.738, "b": 3.907, "c": 5.398}, "sites": [["W", "2q", 0, 0, 0.2458], ["Ni", "1f", 0.5, 0.5, 0], ["Ir", "1h", 0.5, 0.5, 0.5]]}}, "values": {"formation_energy_eV_per_atom": -0.091, "energy_above_hull_meV_per_atom": 92, "cohesive_energy_eV_per_atom": 7.02, "band_gap_eV": 0.0, "states_at_fermi_level_per_eV_per_atom": 0.63, "unenhanced_sommerfeld_coefficient_mJ_per_K2_per_mol_of_atoms": 1.48, "density_g_per_cm3": 18.24, "volume_Å3_per_atom": 14.08, "magnetic_order": "none", "formation_energy_with_spin_orbit_eV_per_atom": -0.082, "band_gap_with_spin_orbit_eV": 0.0, "states_at_fermi_level_with_spin_orbit_per_eV_per_atom": 0.64, "dimensions_of_bonding": 3, "is_polar": false, "nearest_neighbours_Å": {"W–W": 2.61, "Ni–Ir": 2.67}, "neighbours": {"W": "4 W (1 at 2.61, 2 at 2.72 and 1 at 2.73 Å), 4 Ni at 2.70 Å and 4 Ir at 2.73 Å [cuboctahedron]", "Ni": "2 Ir at 2.67 Å, 8 W at 2.70 Å and 2 Ni at 2.72 Å [cuboctahedron]", "Ir": "2 Ni at 2.67 Å, 2 Ir at 2.72 Å and 8 W at 2.73 Å [cuboctahedron]"}, "lowest_mixture_of_other_formulas": [{"formula": "WNi2Ir", "space_group": "Pmn2_1", "share_of_atoms": 0.5, "formation_energy_eV_per_atom": -0.214, "structure_is_from": "our own calculations"}, {"formula": "WIr", "space_group": "Pmma", "share_of_atoms": 0.25, "formation_energy_eV_per_atom": -0.301, "structure_is_from": "the Materials Project"}, {"formula": "W", "share_of_atoms": 0.25}], "energy_above_that_mixture_meV_per_atom": 92}, "notes_on_the_results": {"notes": ["Weak moments appear on a coarse mesh of k-points, but not on the finest."]}, "run_times": {"relaxation_and_ground_state": ["The learned potential PET-OMat, first guess at the structure, which DFT may not use (4 atoms): 11 s on 4 vCPUs (AMD EPYC).", "r²SCAN single point, 21 runs: from 6 s (4 atoms, 560 k-points, light settings) to 44 s (8 atoms, 280 k-points, spin-polarised, light settings) on 4 vCPUs, summing to 5.5 min.", "r²SCAN relaxation, 3 runs (4 atoms, spin-polarised): from 12 s (630 k-points, 5 steps) to 48 s (3,672 k-points, 6 steps) on 16 vCPUs, summing to 77 s.", "r²SCAN single point with band energies (4 atoms, 700 k-points, bands at 600 k-points): 16 s on 4 vCPUs (Intel Xeon).", "r²SCAN single point with density of states (4 atoms, 2,592 k-points): 35 s on 4 vCPUs (Intel Xeon).", "r²SCAN+SOC single point with density of states (4 atoms, 2,592 k-points): 27 s on 16 vCPUs (Intel Xeon).", "Together these used 54 vCPU-minutes."]}}